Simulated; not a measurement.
{"formula": "C8H7NO2", "space_group": "P2_1", "property": "electric field gradients and quadrupole couplings", "method": {"name": "r²SCAN+rVV10", "program": "dft", "known_error": "In our tests on 74 crystals, 83 quadrupole couplings of various elements lay typically 10% from the measured ones, and within 25% four times in five, though small ones can be far off."}, "notes": ["The gradients are for atoms at rest. Vzz is the tensor's principal value of largest size. A coupling is the size of eQVzz/h, for the isotope's tabulated quadrupole moment Q (Stone, IAEA, INDC(NDS)-0833, 2021). A site's number counts its element's sites in the structure's order.", "Our tests had no ²H, and no ¹⁴N in a molecule. Where water or a CH₃, NH₃ or NH₄ group turns, a measured coupling is an average, and can be far smaller.", "The remaining notes are on the crystal's structure and ground state.", "In a crystal of molecules, the gap in r²SCAN+rVV10 was typically 35 to 45% narrower than by G₀W₀ in our tests."], "caution": "The crystal's structure or ground state is in some doubt; see the notes after the results.", "structure": {"cell": {"a": 3.824, "b": 7.029, "c": 12.23, "beta": 95.45}, "sites": [["C", "2a", 0.0445, 0, 0.1627], ["C", "2a", 0.021, 0.2605, 0.2928], ["C", "2a", 0.1299, 0.6379, 0.6365], ["C", "2a", 0.1116, 0.1907, 0.1918], ["C", "2a", 0.1069, 0.3808, 0.7663], ["C", "2a", 0.1948, 0.4474, 0.6646], ["C", "2a", 0.3609, 0.3231, 0.5897], ["C", "2a", 0.3958, 0.4796, 0.131], ["H", "2a", 0.1192, 0.9489, 0.0845], ["H", "2a", 0.0664, 0.4074, 0.3169], ["H", "2a", 0.2021, 0.6889, 0.558], ["H", "2a", 0.161, 0.2344, 0.7891], ["H", "2a", 0.3245, 0.2354, 0.0451], ["H", "2a", 0.3598, 0.5447, 0.2108], ["H", "2a", 0.4167, 0.3912, 0.5115], ["O", "2a", 0.4505, 0.0623, 0.9389], ["O", "2a", 0.5622, 0.6562, 0.3915], ["N", "2a", 0.2689, 0.3016, 0.1158]], "relaxed_in": "r²SCAN+rVV10", "starting_structure": "a measured one from the Crystallography Open Database"}, "values": {"sites": {"C1": {"Vzz_1e21_V_per_m2": 2.46, "asymmetry": 0.4}, "C2": {"Vzz_1e21_V_per_m2": 2.05, "asymmetry": 0.37}, "C3": {"Vzz_1e21_V_per_m2": 3.63, "asymmetry": 0.04}, "C4": {"Vzz_1e21_V_per_m2": -3.25, "asymmetry": 0.4}, "C5": {"Vzz_1e21_V_per_m2": 3.62, "asymmetry": 0.04}, "C6": {"Vzz_1e21_V_per_m2": 2.14, "asymmetry": 0.23}, "C7": {"Vzz_1e21_V_per_m2": 5.11, "asymmetry": 0.23}, "C8": {"Vzz_1e21_V_per_m2": 3.93, "asymmetry": 0.64}, "H1": {"Vzz_1e21_V_per_m2": 2.79, "asymmetry": 0.08, "isotope": "2H", "quadrupole_coupling_size_MHz": 0.193, "highest_NQR_line_MHz": 0.149}, "H2": {"Vzz_1e21_V_per_m2": 2.84, "asymmetry": 0.1, "isotope": "2H", "quadrupole_coupling_size_MHz": 0.196, "highest_NQR_line_MHz": 0.152}, "H3": {"Vzz_1e21_V_per_m2": 2.83, "asymmetry": 0.05, "isotope": "2H", "quadrupole_coupling_size_MHz": 0.196, "highest_NQR_line_MHz": 0.149}, "H4": {"Vzz_1e21_V_per_m2": 2.91, "asymmetry": 0.04, "isotope": "2H", "quadrupole_coupling_size_MHz": 0.201, "highest_NQR_line_MHz": 0.153}, "H5": {"Vzz_1e21_V_per_m2": 3.04, "asymmetry": 0.18, "isotope": "2H", "quadrupole_coupling_size_MHz": 0.21, "highest_NQR_line_MHz": 0.167}, "H6": {"Vzz_1e21_V_per_m2": 2.47, "asymmetry": 0.08, "isotope": "2H", "quadrupole_coupling_size_MHz": 0.171, "highest_NQR_line_MHz": 0.132}, "H7": {"Vzz_1e21_V_per_m2": 2.37, "asymmetry": 0.05, "isotope": "2H", "quadrupole_coupling_size_MHz": 0.164, "highest_NQR_line_MHz": 0.125}, "O1": {"Vzz_1e21_V_per_m2": -15.7, "asymmetry": 0.15, "isotope": "17O", "quadrupole_coupling_size_MHz": 9.74, "highest_NQR_line_MHz": 2.91}, "O2": {"Vzz_1e21_V_per_m2": -17.4, "asymmetry": 0.24, "isotope": "17O", "quadrupole_coupling_size_MHz": 10.8, "highest_NQR_line_MHz": 3.2}, "N": {"Vzz_1e21_V_per_m2": -5.93, "asymmetry": 0.38, "Vzz_axis": "at 87° to the line to its nearest atom, an H", "isotope": "14N", "quadrupole_coupling_size_MHz": 2.93, "highest_NQR_line_MHz": 2.48}}}, "ground_state": {"method": "r²SCAN+rVV10", "program": "dft", "energy_above_hull_meV_per_atom": 213, "magnetic_order": "none"}, "notes_on_the_results": {"notes": ["By Löwdin's projections, N's p orbital along the axis of Vzz holds 1.54 electrons, and the two across it 1.25 each on average. These counts move charge from anions to cations, so they compare only between sites with like neighbours, and to about 0.03 electron. In our tests such counts followed large changes of a gradient, but not always those of about 10%.", "The remaining notes are on the crystal's structure and ground state.", "The crystal's relaxation moved far from the starting structure.", "Its volume ends 8% smaller and its cell's a ends 13% shorter than in the measured structure from which it began. The calculation leaves out thermal and zero-point expansion."]}, "run_times": {"this_property": ["r²SCAN+rVV10 single point with electric field gradients (36 atoms, 120 k-points): 13 s on 16 vCPUs (AMD EPYC).", "r²SCAN+rVV10 single point (36 atoms, 120 k-points): 31 s on 16 vCPUs (Intel Xeon).", "Together these used 12 vCPU-minutes."]}}